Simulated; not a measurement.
{"formula": "Ti2Pd3In2", "space_group": "R-3m", "property": "electric field gradients and quadrupole couplings", "method": {"name": "r²SCAN", "program": "our DFT code", "known_error": "In our tests on 74 crystals, none a known magnet or with a U, 83 quadrupole couplings lay typically 10% from the measured ones, but small ones can be far off, and in four salts with nearly degenerate d orbitals Fe's Mössbauer splittings were mostly 1.6 to 3 times too large."}, "notes": ["The gradients are for atoms at rest. Vzz is the tensor's principal value of largest size. A coupling is the size of eQVzz/h, for the isotope's tabulated quadrupole moment Q (Stone, IAEA, INDC(NDS)-0833, 2021). A site's number counts its element's sites in the structure's order.", "Spin–orbit coupling is left out, which can move the gradients at and beside In. In our tests it moved some heavy elements' by next to nothing, and Bi's in Bi₂Se₃ by over half.", "The gradients are those of the magnetic state, whose order, uneven filling of the orbitals or slight distortion can give a site a gradient or an asymmetry that the structure's symmetry forbids. Where it makes a site's atoms differ, the largest is given. An NQR line leaves out the hyperfine field of that order, which would split it."], "caution": "Some of these results are doubtful; see the notes after them.", "values": {"sites": {"Ti": {"Vzz_1e21_V_per_m2": 3.59, "asymmetry": 0.0, "isotope": "49Ti", "quadrupole_coupling_size_MHz": 21.4, "highest_NQR_line_MHz": 4.59}, "Pd1": {"Vzz_1e21_V_per_m2": 2.5, "asymmetry": 0.0, "isotope": "105Pd", "quadrupole_coupling_size_MHz": 39.9, "highest_NQR_line_MHz": 12.0}, "Pd2": {"Vzz_1e21_V_per_m2": -2.81, "asymmetry": 0.0, "isotope": "105Pd", "quadrupole_coupling_size_MHz": 44.9, "highest_NQR_line_MHz": 13.5}, "In": {"Vzz_1e21_V_per_m2": -5.48, "asymmetry": 0.0, "Vzz_axis": "along c (towards a neighbouring Pd)", "isotope": "115In", "quadrupole_coupling_size_MHz": 102, "highest_NQR_line_MHz": 17.0}}}, "structure": {"cell": {"a": 4.481, "c": 21.742}, "sites": [["Ti", "6c", 0, 0, 0.3801], ["Pd", "3a", 0, 0, 0], ["Pd", "6c", 0, 0, 0.2606], ["In", "6c", 0, 0, 0.1302]], "relaxed_in": "r²SCAN", "starting_structure": "a calculated one from the Alexandria database"}, "ground_state": {"method": "r²SCAN", "program": "our DFT code", "energy_above_hull_meV_per_atom": 83, "magnetic_order": "antiferromagnetic", "kind_of_order_is_decided_in_this_method": false}, "notes_on_the_results": {"notes": ["By Löwdin's projections, In's p orbital along the axis of Vzz holds 0.86 electrons, and the two across it 0.75 each on average. These counts move charge from anions to cations, so they compare only between sites with like neighbours, and to about 0.03 electron. In our tests an imbalance of under 0.2 electron followed the gradient poorly.", "The gradient at Pd1 and Pd2 is what is left of large parts that cancel. In our repeats of gradients over 0.3 × 10²¹ V/m² that passed our other checks, our DFT code's and VASP's sizes differed by over a quarter at 3 of 36 sites of Pd and 12 of 55 of Pt.", "At Ti, Pd1 and Pd2, a coarser mesh of k-points may change the gradient by up to a quarter, or by 0.04 × 10²¹ V/m² where it is small.", "The remaining notes are on the crystal's structure and ground state.", "The magnetic order is undecided, since the lowest states are too close to rank with confidence. Only some starts reach its moments, and DFT often gives such a metal moments that the real one lacks, so this one's may not be real."]}, "run_times": {"this_property": ["Our DFT code, r²SCAN single point with electric field gradients, 2 runs (7 atoms, spin-polarised): 54 s (1,372 k-points) and 64 s (2,916 k-points) on 16 vCPUs (AMD EPYC).", "Our DFT code, r²SCAN single point (7 atoms, 864 k-points, spin-polarised): 2.9 min on 4 vCPUs (Intel Xeon).", "Together these used 43 vCPU-minutes."]}}